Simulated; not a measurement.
{"formula": "LiMnO(AsO4)", "space_group": "P-1", "property": "magnetic ordering temperature, exchange couplings and magnons", "method": {"name": "r²SCAN+U (U = 1.7 eV on Mn) fit to collinear orders' energies, with a classical Monte Carlo", "program": "The DFT code and UppASD 6.0.2", "known_error": "On oxides and fluorides with a U it was mostly too low, and came within a quarter of the measured ordering temperature for 7 of 9 in our first test but only 1 of 11 in a second, where it gave 0.1 to 2 times the measured one, and it was far too high for a ferromagnetic iodide."}, "notes": ["These values belong to the calculated collinear order, which may well not be the real one, and another order would have others.", "The couplings are from the energies of collinear orders, with the relaxed crystal held. 25 runs were made, in cells of up to 32 atoms. The k-meshes have 30 to 64 points.", "The Curie–Weiss temperature is much rougher than an ordering temperature, and can have the wrong sign where couplings compete.", "A coupling's neighbours are the number of such pairs that an atom of its first site has, on average.", "With the same couplings, quantum spins S would have mean-field and Curie–Weiss temperatures (S + 1)/S times as large as these classical ones.", "With a U the couplings and magnons may still be too strong. Classical spins order too low, which can hide that in the temperature.", "An element's sites are numbered as they come in the structure.", "The remaining notes are on the crystal's structure and ground state.", "In our tests on oxides, the gap in r²SCAN with a U missed measured ones by 0.5 eV on average, and was about as often too wide as too narrow.", "r²SCAN+U can choose the wrong magnetic order, or give one to a crystal that really has none."], "caution": "Some of these results are doubtful; see the notes after them.", "values": {"neel_temperature_K": 31, "mean_field_temperature_K": 100, "curie_weiss_temperature_K": -64, "model_keeps_the_order": null, "magnon_bandwidth_meV": null, "mean_spins_with_what_they_induce_μB": {"Mn1": 3.0, "Mn2": 3.0}, "chief_couplings": [{"pair": "Mn1–Mn2", "distance_Å": 3.43, "neighbours": 2, "spins": "opposed", "J_meV": -11.8}, {"pair": "Mn1–Mn2", "distance_Å": 5.52, "neighbours": 2, "spins": "opposed", "J_meV": 1.3}, {"pair": "Mn1–Mn2", "distance_Å": 5.56, "neighbours": 2, "spins": "parallel", "J_meV": 1.1}, {"pair": "Mn1–Mn2", "distance_Å": 5.8, "neighbours": 2, "spins": "parallel", "J_meV": 0.6}, {"pair": "Mn1–Mn1", "distance_Å": 5.15, "neighbours": 2, "spins": "parallel", "J_meV": 0.7}, {"pair": "Mn1–Mn1", "distance_Å": 5.36, "neighbours": 2, "spins": "opposed", "J_meV": 0.8}, {"pair": "Mn2–Mn2", "distance_Å": 5.15, "neighbours": 2, "spins": "parallel", "J_meV": 1.0}, {"pair": "Mn2–Mn2", "distance_Å": 5.36, "neighbours": 2, "spins": "opposed", "J_meV": -1.0}, {"pair": "Mn2–Mn2", "distance_Å": 6.27, "neighbours": 2, "spins": "opposed", "J_meV": 0.22}, {"pair": "Mn2–Mn2", "distance_Å": 6.86, "neighbours": 2, "spins": "parallel", "J_meV": -0.37}]}, "structure": {"cell": {"a": 5.147, "b": 5.362, "c": 6.858, "alpha": 105.13, "beta": 102.8, "gamma": 106.8}, "sites": [["Li", "2i", 0.3355, 0.7257, 0.2915], ["Mn", "1a", 0, 0, 0], ["Mn", "1b", 0, 0, 0.5], ["As", "2i", 0.3095, 0.6741, 0.7584], ["O", "2i", 0.0319, 0.6512, 0.8552], ["O", "2i", 0.0962, 0.9435, 0.2541], ["O", "2i", 0.2946, 0.8593, 0.5908], ["O", "2i", 0.3008, 0.3617, 0.6143], ["O", "2i", 0.3867, 0.2022, 0.0329]], "relaxed_in": "r²SCAN+U (U = 1.7 eV on Mn)", "starting_structure": "a calculated one from the Materials Project"}, "ground_state": {"method": "r²SCAN+U", "program": "dft", "energy_above_hull_meV_per_atom": 30, "magnetic_order": "antiferromagnetic"}, "notes_on_the_results": {"notes": ["They are fitted to E = −Σ J e·e over pairs of unit vectors, so a positive J favours parallel spins. There are 14 couplings, out to 7.2 Å, which take in those of longer bonds. Of the couplings, 4 are too small to tell from none, and taken as none. The fit has no separate term for 2 bonds within that reach. The fit misses the energies by 0.12 meV per spin, where those energies span 27 meV per spin.", "All of one atom's couplings add up to: Mn1 +24.1, Mn2 +27.1 meV. In such a sum each counts as positive where it favours this order. In the model, parallel spins lie 21 meV per spin above this order, with the structure held.", "Cooled in UppASD, the model ends in a spiral or canted state, 0.09 meV per spin below this order. That gain is 0.7% of the cooled state's energy. In that state the Mn2–Mn2 pairs at 5.15 Å that are parallel in this order have a mean cosine of −0.14, and the Mn1–Mn2 pairs at 5.52 Å that are opposed in this order have a mean cosine of +0.14. The gain is under twice what the fit misses its own energies by, so it doesn't show which state is really lower.", "In a classical Monte Carlo (UppASD) the cooled state orders at 31 K, against 100 K in mean field. That state isn't the collinear order that was calculated, but is nearly level with it and has no net moment either, so its temperatures are taken for the crystal's."]}, "run_times": {"this_property": ["r²SCAN+U single point, 25 runs (spin-polarised): from 6 s to 20 s (both of those: 32 atoms, 30 k-points) on 16 vCPUs (AMD EPYC), summing to 5.3 min.", "UppASD, classical Heisenberg Monte Carlo temperature scan with the model's ground state (4 spins and 28 couplings per cell, supercells of some thousands of spins): 47 s on 16 vCPUs (Intel Xeon).", "Together these used 97 vCPU-minutes."]}}